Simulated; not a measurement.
{"formula": "Mg2SnO4", "space_group": "P4_122", "property": "core-level binding energy in X-ray photoemission", "of": {"line": "Mg 2p3/2"}, "method": {"name": "HSE06 without the valence electrons' spin–orbit coupling, with a core electron taken out of one atom in a supercell of 56 atoms, and the valence electrons relaxed (ΔSCF)", "program": "dft", "known_error": "In our tests without moments, this calculation in HSE06 missed 25 measured lines of B to Ti by 0.45 eV on average, mostly on the low side."}, "notes": ["The hole leaves the supercell charged. The DFT code adds 0.74 eV for its periodic images, with the electrons' permittivity of 3.3 that it gives in r²SCAN.", "Counted from the valence band's top, an energy tells as much of that top as of the atom's charge, and a spectrum that is counted from the Fermi level would lie higher.", "The sites of Mg are numbered as the structure lists them, and a value without a site is the mean over its atoms.", "The energies are the calculation's own, with no measured line to set their scale. In the supercell, the DFT code's search for a lower state of the electrons was off. Satellites, vibrations and surfaces are left out.", "The remaining notes are on the crystal's structure and ground state.", "The gap in r²SCAN is typically 20 to 30% too narrow, by our tests."], "values": {"binding_energy_from_the_valence_band_top_eV": 46.57, "binding_energy_from_the_valence_band_top_by_site_eV": {"Mg1": 46.32, "Mg2": 46.82}, "counted_from": "the valence band's top"}, "structure": {"cell": {"a": 6.113, "c": 8.635}, "sites": [["Mg", "4a", 0, 0.2326, 0], ["Mg", "4c", 0.251, 0.251, 0.375], ["Sn", "4b", 0.5, 0.2343, 0], ["O", "8d", 0.0132, 0.2532, 0.7578], ["O", "8d", 0.2552, 0.4782, 0.9905]], "relaxed_in": "r²SCAN", "starting_structure": "a calculated one from the Alexandria database"}, "ground_state": {"method": "r²SCAN", "program": "dft", "energy_above_hull_meV_per_atom": 0, "magnetic_order": "none"}, "notes_on_the_results": {"notes": ["The same calculation in plain r²SCAN gives a mean of 48.64 eV. Part of that difference is the core's own, and alike in all of the element's crystals."]}, "run_times": {"this_property": ["HSE06 single point (28 atoms, 18 k-points): 24 s on 16 vCPUs (AMD EPYC).", "r²SCAN DFPT permittivity and Born charges with their ground state (28 atoms, 36 k-points, further k-points of its own for the field's response): 17 s on 16 vCPUs (AMD EPYC).", "pydefect, image-charge correction: 3 s on 4 vCPUs (AMD EPYC).", "HSE06 ΔSCF core-level binding energy from a ground state and a spin-polarised core-hole run, 2 runs (56 atoms, 9 k-points): 13 to 14 min each on 16 vCPUs (AMD EPYC).", "r²SCAN single point (28 atoms, 18 k-points): 14 s on 4 vCPUs (AMD EPYC).", "r²SCAN ΔSCF core-level binding energy from a ground state and a spin-polarised core-hole run, 2 runs (56 atoms, 9 k-points): 48 s each on 16 vCPUs (AMD EPYC).", "Together these used 7.8 vCPU-hours."]}}